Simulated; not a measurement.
{"formula": "CePO4", "space_group": "P2_1/c", "property": "electronic permittivity and Born charges", "method": {"name": "HSE06 perturbation theory, with the ions held, on the structure from r²SCAN+U (U = 1 eV on Ce), in its magnetic order", "program": "dft", "known_error": "In our tests of HSE06 on 15 magnetic insulators, beside four in which it gave no value or didn't finish, the electronic permittivity was typically 6% from the measured one, and no crystal's mean error was much over 10%, except in two compounds of Eu, whose values were 20 and 51% too high."}, "notes": ["The indices and the reflectance, at normal incidence, hold well below the gap and above the vibrations, and the polarisability is by Clausius and Mossotti's relation. A single permittivity is a mean over directions, and the single index and the reflectance follow from the mean electronic permittivity. The principal indices are listed lowest first, and the birefringence is their spread.", "Tensors have x along a and y in the plane of a and b, and a Born tensor is that of the atom at its site's listed position, with a row for each direction of the field. An element's sites are numbered in the structure's order.", "The structure's stability wasn't tested in HSE06.", "The remaining notes are on the crystal's structure and ground state.", "In our tests on UO₂, CeO₂ and CeF₃, the gap in r²SCAN+U was about 1 to 3 eV too narrow (against the measured gaps in Chen and Kaltsoyannis, J. Phys. Chem. C 126, 11426, 2022; Lukens et al., Chemical Science, 2023; and Itoh et al., Journal of Luminescence, 2009).", "r²SCAN+U can choose the wrong magnetic order, or give one to a crystal that really has none."], "caution": "The crystal's structure or ground state is in some doubt; see the notes after the results.", "structure": {"cell": {"a": 6.478, "b": 7.049, "c": 8.223, "beta": 126.26}, "sites": [["Ce", "4e", 0.1841, 0.1594, 0.2846], ["P", "4e", 0.3069, 0.6632, 0.1946], ["O", "4e", 0.1158, 0.6691, 0.6174], ["O", "4e", 0.1926, 0.5065, 0.2495], ["O", "4e", 0.3318, 0.6058, 0.0261], ["O", "4e", 0.4186, 0.2141, 0.1284]], "relaxed_in": "r²SCAN+U (U = 1 eV on Ce)", "starting_structure": "a measured one from the Crystallography Open Database"}, "values": {"electronic_permittivity": 3.27, "refractive_index": 1.81, "principal_refractive_indices": [1.788, 1.795, 1.838], "birefringence": 0.05, "reflectance_below_the_gap": 0.083, "electronic_polarisability_Å3_per_formula_unit": 7.78, "electronic_permittivity_tensor": [[3.38, 0, -0.02], [0, 3.22, 0], [-0.02, 0, 3.2]], "born_charges_e": [{"site": "Ce", "mean": 4.24, "tensor": [[4.19, 0.19, -0.09], [0.11, 4.32, -0.13], [-0.1, -0.22, 4.2]]}, {"site": "P", "mean": 3.64, "tensor": [[4.15, 0.06, 0.02], [0.01, 3.42, 0.1], [0.07, 0.02, 3.35]]}, {"site": "O1", "mean": -1.98, "tensor": [[-1.82, -0.43, -0.11], [-0.45, -2.31, -0.18], [-0.11, -0.09, -1.82]]}, {"site": "O2", "mean": -1.98, "tensor": [[-2.26, -0.43, 0.15], [-0.42, -2.57, 0.27], [0.1, 0.32, -1.12]]}, {"site": "O3", "mean": -1.97, "tensor": [[-2.16, 0.25, 0.33], [0.23, -1.59, -0.61], [0.34, -0.49, -2.16]]}, {"site": "O4", "mean": -1.94, "tensor": [[-2.11, 0.08, -0.3], [0.11, -1.26, 0.58], [-0.3, 0.52, -2.45]]}]}, "measured": ["Measured: refractive index 1.795 (monazite, at 589 nm)."], "ground_state": {"method": "r²SCAN+U", "program": "dft", "energy_above_hull_meV_per_atom": 0, "magnetic_order": "ferromagnetic", "kind_of_order_is_decided_in_this_method": false}, "notes_on_the_results": {"notes": ["The remaining notes are on the crystal's structure and ground state.", "One compound that might be among its lowest competing phases, Ce₁₆O₂₇ (from the Materials Project, space group P1, with 86 atoms in its primitive cell), went uncalculated, so the energy above the hull may be too low.", "The magnetic order is undecided, since the lowest states are too close to rank with confidence.", "The gap depends on the order: in r²SCAN+U and on the same k-points, another state, with opposed spins and no net moment, has a gap that is 0.07 eV wider."]}, "run_times": {"this_property": ["HSE06 single point (24 atoms, 16 k-points, spin-polarised): 9.8 min on 16 vCPUs (AMD EPYC).", "HSE06 DFPT permittivity and Born charges with their ground state (24 atoms, 16 k-points, spin-polarised): 36 min on 32 vCPUs (AMD EPYC).", "Together these used 22 vCPU-hours."]}}